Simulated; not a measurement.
{"formula": "FeNiRhGa", "space_group": "F-43m", "property": "magnetic ground state among collinear orders", "method": {"name": "r²SCAN", "program": "dft", "known_error": "On metals of V to Ni other than oxides and halides in our tests, it told rightly whether a magnet has a net moment or is an antiferromagnet in 82 of 96, made strong magnets' net moments 14% too large on average, and gave moments to 13 of 22 that have no magnetic order. Its competing phases and elements may have used any of our builds. Put on one zero, their energies agreed within 0.13 meV per atom in nine of ten, but about one magnetic run in fifty ended in another state."}, "notes": ["The moments are spins alone, and a site's is that within a sphere whose radius is about 0.4 of its atom's shortest bond.", "Moments that are too large can reverse the polarisation's sign, as they do in iron.", "r²SCAN puts the magnetic metals Cr, Fe and Co too low in energy beside many of their compounds, so one that has been made can seem unstable, most of all where that element is among its competing phases.", "In our tests r²SCAN made most magnetic metals' net moments too large, a few by over half. A weak moment can be several times too large, and even a large one may not be real."], "caution": "Some of these results are doubtful; see the notes after them.", "values": {"magnetic_order": "ferromagnetic", "kind_of_order_is_decided_in_this_method": true, "net_moment_μB_per_formula_unit": 4.17, "magnetisation_T": 0.96, "site_moments_μB": {"Fe": 3.25, "Ni": 0.51, "Rh": 0.51}, "spin_polarisation_at_fermi_level_percent": -60, "list_of_orders": [{"order": "parallel spins", "energy_meV_per_magnetic_atom": 0}, {"order": "spins opposed in 1/4 of the Fe–Fe pairs at 4.15 Å and half at 5.87 Å", "energy_meV_per_magnetic_atom": 20}, {"order": "spins opposed in half of the Fe–Fe pairs at 4.15 Å and all at 5.87 Å", "energy_meV_per_magnetic_atom": 26}, {"order": "spins opposed in 2/3 of the Fe–Fe pairs at 4.15 Å and 1/3 at 5.87 Å", "energy_meV_per_magnetic_atom": 36}]}, "structure": {"cell": {"a": 5.871}, "sites": [["Fe", "4a", 0, 0, 0], ["Ni", "4c", 0.25, 0.25, 0.25], ["Rh", "4d", 0.75, 0.75, 0.75], ["Ga", "4b", 0.5, 0.5, 0.5]], "relaxed_in": "r²SCAN", "starting_structure": "a calculated one from the Open Quantum Materials Database"}, "ground_state": {"method": "r²SCAN", "program": "dft", "energy_above_hull_meV_per_atom": 70}, "notes_on_the_results": {"notes": ["By their coarse meshes of k-points, the list's energies can be several meV off.", "The polarisation is averaged over about 0.1 eV, and is negative since it favours the minority spin.", "This is the lowest state found from seven collinear starts. The list's distances and energies, per Fe or Ni atom, are from rougher runs with fewer k-points, on the structure relaxed from parallel spins. With the two compared states relaxed and with the full k-points, the best other state of short period (spins opposed in half of the pairs at 4.15 Å and all at 5.87 Å) lies 26 meV per Fe or Ni atom higher. An order that turns over less often, as with two layers up and two down, or unevenly, as with one spin in four, lies closer to parallel spins, at +14.0 meV per Fe or Ni atom with the full k-points, but isn't counted as the best other state. The list leaves out further states, from +44 up."]}}